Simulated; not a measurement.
{"series": "Ru(CH3C(CH2)CH3)Cl(CO)3*, on the clean faces of conductors", "what_changes": "the face", "about": "These values are gathered from the members' own records, and the series may have further members that aren't given here. A pair of members is compared in the methods that have both. The methods disagree on it if two put it in opposite orders, each by more than any stated margin, and it's otherwise too close to tell if one is within that margin. Signs are counted likewise. A percentage is null where the mean size is within the margin. Agreement between methods doesn't show that they're right.", "quantities": [{"quantity": "the energy of Ru(solid) + 7 CH4(g) + 3 H2O(g) + HCl(g) → Ru(CH3C(CH2)CH3)Cl(CO)3* + 13.5 H2(g), in eV", "methods_and_checks": ["Plane-wave PAW DFT. rev-vdW-DF2 made the structures and vibrations, from starts that learned potentials proposed, and r²SCAN+rVV10, optB88-vdW and RPBE are single points on those structures. optB88-vdW is close kin to rev-vdW-DF2, so their agreement shows little, and RPBE has no dispersion, so it binds large fragments too weakly. A star marks what is adsorbed. Each fragment is alone in its cell on a clean face, where a film that grows is crowded and rough. Energies are electronic, with no zero-point energy unless they say so. Against 9 binding energies of H, O and small molecules on Ru, Rh and Ir, derived from measurements, the mean absolute error was 0.33 eV (29% of the mean size) in rev-vdW-DF2, 0.49 (43%) in r²SCAN+rVV10, 0.33 (29%) in optB88-vdW and 0.29 (25%) in RPBE. In rev-vdW-DF2, all of them were too strong. RPBE's error is mostly that of NH₃ and two alkanes, which it binds too weakly or not at all. In rev-vdW-DF2, 7 differences between them of over 0.2 eV (0.61 on average) were 25% off, and 100% had the right sign. So rev-vdW-DF2 missed our pass mark (0.2 eV and 25%, with differences under 50% off and 85% right in sign). Trends between faces are barely tested. No measured case had a halogen, a precursor or a large ligand, or was on Mo or a compound. In all 26 whole reactions that were checked against tabulated enthalpies (of metal halides, carbonyls and RuO₄), all four methods put the way from the gaseous precursor to the film too far uphill, by a mean 1.6 to 1.9 eV a molecule (47% to 57% of the mean size). Their spread doesn't show this error, and how it's shared among the steps is unknown."], "members": [{"member": "RuAl(100)", "rev-vdW-DF2": 5.9, "r²SCAN+rVV10": 7.04, "optB88-vdW": 5.29, "RPBE": 8.26}, {"member": "RuAl(110)", "note": "It has a ligand that touches its Ru only by another atom than the usual C, which is 2.60 Å away.", "rev-vdW-DF2": 4.05, "r²SCAN+rVV10": 4.44, "optB88-vdW": 3.88, "RPBE": 7.37}], "agreement": {"margin": 0.05, "all methods but RPBE": {"on_each_member's_sign": {"agree": 2, "disagree": 0}, "on_each_pair's_order": {"agree": 1, "disagree": 0}}, "all methods": {"on_each_member's_sign": {"agree": 2, "disagree": 0}, "on_each_pair's_order": {"agree": 1, "disagree": 0}}, "r²SCAN+rVV10 against rev-vdW-DF2": {"on_each_member's_sign": {"agree": 2, "disagree": 0}, "on_each_pair's_order": {"agree": 1, "disagree": 0}, "mean_difference": 0.765, "mean_absolute_difference_as_percent_of_the_mean_size": 15.4, "mean_absolute_difference_in_changes_between_members_as_percent_of_their_mean_size": 40.5}, "optB88-vdW against rev-vdW-DF2": {"on_each_member's_sign": {"agree": 2, "disagree": 0}, "on_each_pair's_order": {"agree": 1, "disagree": 0}, "mean_difference": -0.39, "mean_absolute_difference_as_percent_of_the_mean_size": 7.8, "mean_absolute_difference_in_changes_between_members_as_percent_of_their_mean_size": 23.8}, "RPBE against rev-vdW-DF2": {"on_each_member's_sign": {"agree": 2, "disagree": 0}, "on_each_pair's_order": {"agree": 1, "disagree": 0}, "mean_difference": 2.84, "mean_absolute_difference_as_percent_of_the_mean_size": 57.1, "mean_absolute_difference_in_changes_between_members_as_percent_of_their_mean_size": 51.9}}}]}